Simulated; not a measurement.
{"formula": "RbMgNpTe3", "space_group": "Cmcm", "property": "Bader charges", "method": {"name": "r²SCAN+rVV10, with Bader's analysis of the density", "program": "our DFT code", "known_error": "In our tests on over 100 crystals, our DFT code's and VASP's mean charges of an element differed by 0.01 e in the median, and by about 0.3 e at most, in perchlorates, where our DFT code's match a calculation with all the electrons."}, "notes": ["Sites are numbered by element in the order of the structure's list, and are given only where an element's atoms differ by 0.05 e or more.", "A Bader charge is not an oxidation state: in a salt it's usually smaller, and in an alloy it also counts how the atoms share the space.", "Our own script averages the atoms' charges, and gives any maximum of the density on a bond between two like atoms of a non-metal or metalloid to those atoms.", "The values leave out spin–orbit coupling.", "The remaining notes are on the crystal's structure and ground state.", "A partly filled 5f shell has several states in r²SCAN, and a calculation can end in one that is up to 0.1 eV per atom above the lowest, with another gap and another ranking of the magnetic orders.", "The ground state's moments on neptunium are the spins alone, without the orbital moments that spin–orbit coupling brings. The real moments on neptunium, and their order, may be quite different, or they may vanish.", "The ground state's two gaps alone don't show whether spin–orbit coupling has inverted the bands.", "With moments on an open 5f shell, the gap in r²SCAN+rVV10 was typically one to two thirds of HSE06's in our tests, both without spin–orbit coupling, which may narrow them.", "With spin–orbit coupling a gap in r²SCAN+rVV10 is usually too narrow, unless the bands are inverted, so it needn't be nearer the real one than the gap without.", "r²SCAN+rVV10 can choose the wrong magnetic order, or give one to a crystal that really has none."], "caution": "The crystal's structure or ground state is in some doubt; see the notes after the results.", "values": {"mean_charges_e": {"Rb": 0.81, "Mg": 1.59, "Np": 1.67, "Te": -1.36}, "charges_of_unlike_sites_e": {"Te1": -1.42, "Te2": -1.32}, "mean_basin_volumes_Å3": {"Rb": 30.1, "Mg": 7.2, "Np": 23.9, "Te": 53.0}}, "structure": {"cell": {"a": 4.599, "b": 15.884, "c": 12.049}, "sites": [["Rb", "4c", 0, 0.2528, 0.25], ["Mg", "4c", 0, 0.5372, 0.25], ["Np", "4a", 0, 0, 0], ["Te", "4c", 0, 0.9324, 0.25], ["Te", "8f", 0, 0.3692, 0.5576]], "relaxed_in": "r²SCAN+rVV10", "starting_structure": "a calculated one from the Open Quantum Materials Database"}, "ground_state": {"method": "r²SCAN+rVV10", "program": "our DFT code", "energy_above_hull_meV_per_atom": 12, "magnetic_order": "ferromagnetic", "kind_of_order_is_decided_in_this_method": false}, "notes_on_the_results": {"notes": ["The remaining notes are on the crystal's structure and ground state.", "The magnetic order is undecided, since the lowest states are too close to rank with confidence.", "The gap depends on the order: in r²SCAN+rVV10 and on the same k-points, another state, with opposed spins and no net moment, has a gap that is 0.07 eV wider."]}, "run_times": {"this_property": ["Our DFT code, r²SCAN+rVV10 single point with Bader charges (12 atoms, 96 k-points, spin-polarised): 2.2 min on 16 vCPUs (Intel Xeon)."]}}